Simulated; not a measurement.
{"formula": "CsBiN", "space_group": "C2/m", "property": "Bader charges", "method": {"name": "r²SCAN+rVV10, with Bader's analysis of the density", "program": "our DFT code", "known_error": "In our tests on over 100 crystals, our DFT code's and VASP's mean charges of an element differed by 0.01 e in the median, and by about 0.3 e at most, in perchlorates, where our DFT code's match a calculation with all the electrons."}, "notes": ["A Bader charge is not an oxidation state: in a salt it's usually smaller, and in an alloy it also counts how the atoms share the space.", "Our own script averages the atoms' charges, and gives any maximum of the density on a bond between two like atoms of a non-metal or metalloid to those atoms.", "Electrons between the atoms, as in an electride, count as an atom's unless the density has a maximum there.", "The values leave out spin–orbit coupling."], "caution": "The crystal's structure or ground state is in some doubt; see the notes after the results.", "structure": {"cell": {"a": 9.63, "b": 5.491, "c": 8.312, "beta": 109.54}, "sites": [["Cs", "4i", 0.0896, 0, 0.3085], ["Bi", "4i", 0.3274, 0, 0.9765], ["N", "4i", 0.4388, 0, 0.4675]], "relaxed_in": "r²SCAN+rVV10", "starting_structure": "a calculated one from the Alexandria database"}, "values": {"mean_charges_e": {"Cs": 0.72, "Bi": -0.52, "N": -0.2}, "mean_basin_volumes_Å3": {"Cs": 38.9, "Bi": 47.4, "N": 17.3}}, "ground_state": {"method": "r²SCAN+rVV10", "program": "our DFT code", "energy_above_hull_meV_per_atom": 29, "magnetic_order": "none"}, "notes_on_the_results": {"notes": ["The remaining notes are on the crystal's structure and ground state.", "The crystal's relaxation moved far from the starting structure."]}, "run_times": {"this_property": ["Our DFT code, r²SCAN+rVV10 single point with Bader charges (6 atoms, 450 k-points): 17 s on 16 vCPUs (Intel Xeon)."]}}